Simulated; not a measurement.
{"formula": "Sc2MgC", "space_group": "R-3m", "property": "plasma frequency and Fermi velocity", "method": {"name": "r²SCAN", "program": "The DFT code and BoltzTraP2 26.3.1", "known_error": "In our tests on 28 metals, its plasma frequencies missed the measured ones by 13% in the median and were mostly too high, most of all in the magnets Fe and FeSn, at 1.7 and 2.6 times the measured."}, "notes": ["BoltzTraP2 interpolated the bands from 368 irreducible k-points. The sums over the Fermi surface are at 300 K, without spin–orbit coupling. The plasma frequency is Drude's, unscreened. All electrons are taken to have one mean free path λ, which isn't calculated. Correlations that make electrons heavier are left out.", "These are the figures of the magnetic order that is given, and can change much with that order."], "caution": "The crystal's structure or ground state is in some doubt; see the notes after the results.", "structure": {"cell": {"a": 3.317, "c": 24.285}, "sites": [["Sc", "6c", 0, 0, 0.2171], ["Mg", "3a", 0, 0, 0], ["C", "3b", 0, 0, 0.5]], "relaxed_in": "r²SCAN", "starting_structure": "a calculated one from the Alexandria database"}, "values": {"plasma_frequency_eV": 2.15, "rms_fermi_velocity_1e5_m_per_s": 3.14, "resistivity_times_mean_free_path_1e-16_ohm_m2": 35.0, "lowest_plasma_frequency_eV": 1.38, "highest_plasma_frequency_eV": 2.45, "resistivity_times_mean_free_path_along_best_axis_1e-16_ohm_m2": 27.8, "resistivity_times_mean_free_path_along_worst_axis_1e-16_ohm_m2": 72.4}, "ground_state": {"method": "r²SCAN", "program": "dft", "energy_above_hull_meV_per_atom": 0, "magnetic_order": "antiferromagnetic"}, "notes_on_the_results": {"notes": ["The plasma frequency is 2.45 eV in the ab plane and 1.38 along c, with a root mean square of 2.15. On their own k-mesh, these sums have 0.35 states per eV and atom at the Fermi level.", "The resistivity times λ is 27.8 × 10⁻¹⁶ Ω m² in the ab plane and 72.4 along c, with a harmonic mean of 35.0.", "The remaining notes are on the crystal's structure and ground state.", "Only some starts reach its moments, and DFT often gives such a metal moments that the real one lacks, so this one's may not be real."]}, "run_times": {"this_property": ["r²SCAN single point with band energies, 5 runs (8 atoms, 1,600 k-points, spin-polarised): from 17 s (bands at 165 k-points) to 34 s (bands at 368 k-points) on 16 vCPUs (AMD EPYC), summing to 2.0 min.", "BoltzTraP2, band interpolation and Boltzmann transport, 3 runs (8 atoms): from 4 s (10 bands, 52 irreducible k-points) to 5 s (12 bands, 368 irreducible k-points) on 4 vCPUs (AMD EPYC), summing to 14 s.", "Together these used 34 vCPU-minutes."]}}